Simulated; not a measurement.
{"molecule": "CF3CF=CHF", "what": "The cross section and rate for the ionisation of (Z)-1,2,3,3,3-pentafluoropropene by electrons, with its polarisability, in the gas", "formula": "C3HF5", "smiles": "F/C=C(\\F)C(F)(F)F", "about": "Each species is calculated as one molecule in vacuum, in its lowest form found. Molecules are chosen to fill series, and some have never been made.", "series": ["The ions of fluoropropenes, in the gas"], "method": {"structure": "The lowest form found of the neutral, a singlet, from starts that the learned potential OrbMol-v2 proposed. It was relaxed in ωB97X-D3(BJ), in PySCF.", "cross_section": "The binary-encounter-Bethe (BEB) model of Kim and Rudd (Phys. Rev. A 50, 3954), a formula with no fitted constant, on the binding and kinetic energies of Hartree–Fock orbitals from PySCF 2.15.1. Those are in def2-TZVP. The level with the largest share (99%) of the orbital that ωB97X-D3(BJ)'s ion lacks is moved to ωB97M-V's vertical ionisation energy, as is any that lies above that, and the others keep Hartree–Fock's energies, which are often too deep. The rates depend strongly on those levels, so they're rougher than the peak. It's the total over all the ions that a collision gives, but leaves out excitation followed by autoionisation. Orbitals of like energies are listed together.", "on_G₀W₀'s_levels": "The same sum, on ωB97X-D3(BJ)'s orbitals in that basis, with their binding energies from PySCF's G₀W₀ (density-fitted, by analytic continuation), and with no level moved. Each estimates a band of the photoelectron spectrum, without spin–orbit coupling, though beyond about 20 eV a real band often breaks up into satellites. Levels that DFT puts deeper than 40 eV only keep DFT's energies, and are marked so. A level's make-up is Löwdin's, in the free atoms' orbitals.", "dipole_and_polarisability": "ωB97M-V without its VV10 term, in PySCF, with all electrons in x2c-TZVPPall and diffuse functions. The polarisability is the electronic part alone, from the dipole in small static fields."}, "checks_against_measurements": ["On 13 measured peak cross sections of main-group molecules (etchants, CO2 and halides of Si, Ga, Ge and Sn), BEB on Hartree–Fock's levels is off by a mean of 1.54 Å² (20.6%), and it misses the limits that were set beforehand (20% in values, 50% in their differences, and 85% of those with the right sign). Its mean signed error is -9.8%, and its largest is 3.71 Å². Its differences between related molecules are 38% off, and 10 of the 11 that are clearly not zero have the right sign. On those 13, BEB on G₀W₀'s levels is off by 22.7%, and misses the limits too. On 7 more (alcohols, oxides of nitrogen and C2H2), which are too few to judge, the two are off by 12.5% and 20.6%, or 16.1% and 19.5% with a rough value for SiMe4.", "The rates, and the cross sections away from the peak, aren't checked.", "On 240 measured photoelectron bands up to 20 eV, of 50 small closed-shell molecules with no metal (matched in order), G₀W₀ is off by a mean of 0.24 eV (1.6%) and at most 1.0 eV, which passes the limit of 3% that was set beforehand. On 58 measured first bands of closed shells, many with heavy atoms, G₀W₀ is off by a mean of 0.15 eV (1.3%) and at most 0.5 eV, which passes the limit of 3% that was set beforehand. Radicals' aren't checked.", "On 16 measured polarisabilities (of hydrides, halides, three metallocenes and OsO4), ωB97M-V is off by a mean of 0.31 Å³ (3.6%), which passes the limit of 6% that was set beforehand, as do its trends. Its mean signed error is -2.2%, and its largest is 0.93 Å³. Its differences between related molecules are 11% off, and 23 of the 23 that are clearly not zero have the right sign."], "vertical_ionisation_energy_eV": {"ωB97M-V": 10.95, "PBE0-D3(BJ)": 10.91, "r²SCAN-D4": 10.73, "B2GP-PLYP-D3(BJ)": 11.07, "CCSD(T)": 11.24}, "Hartree–Fock_orbitals_[binding_eV,kinetic_eV,electrons]": [[11.6, 46.7, 2, "moved to the ionisation energy"], [16.2, 75.5, 2], [17.3, 69.4, 2], [18.2, 94.6, 2], [18.6, 91.7, 4], [19.4, 86.0, 4], [19.8, 84.0, 4], [20.5, 73.1, 4], [21.4, 74.6, 2], [23.0, 61.9, 2], [23.0, 74.5, 4], [24.5, 69.0, 2], [27.3, 70.4, 2], [30.7, 56.1, 2], [45.2, 102.7, 8], [47.7, 90.9, 2], [310.9, 436.1, 6], [717.1, 1013.4, 10]], "BEB_cross_section_Å²": {"12 eV": 0.0884, "15 eV": 0.346, "20 eV": 0.943, "30 eV": 3.47, "50 eV": 6.76, "70 eV": 8.26, "100 eV": 9.02, "200 eV": 8.41, "500 eV": 5.62, "1000 eV": 3.6}, "its_peak": {"eV": 118, "Å²": 9.09}, "BEB_rate_coefficient_for_Maxwellian_electrons_m³_per_s": {"kT = 2 eV": {"value": 5.3e-17, "with_the_methods'_highest_and_lowest_ionisation_energies": [4.5e-17, 6.1e-17]}, "kT = 3 eV": {"value": 5.2e-16, "with_the_methods'_highest_and_lowest_ionisation_energies": [4.7e-16, 5.7e-16]}, "kT = 5 eV": {"value": 4.5e-15, "with_the_methods'_highest_and_lowest_ionisation_energies": [4.3e-15, 4.7e-15]}, "kT = 10 eV": {"value": 3.5e-14, "with_the_methods'_highest_and_lowest_ionisation_energies": [3.4e-14, 3.5e-14]}}, "on_G₀W₀'s_levels": {"G₀W₀_levels_[binding_eV,kinetic_eV,electrons,make-up]": [[11.1, 55.9, 2, "64% C 2p, 31% F 2p"], [14.4, 80.6, 2, "70% F 2p, 22% C 2p"], [15.5, 78.9, 2, "73% F 2p"], [15.8, 96.5, 2, "100% F 2p"], [16.3, 92.9, 4, "99% F 2p"], [16.9, 85.7, 4, "94% F 2p"], [17.4, 84.3, 4, "97% F 2p"], [17.9, 68.6, 2, "73% F 2p, 26% C 2p"], [18.6, 66.8, 2, "61% F 2p, 24% C 2p"], [19.5, 75.6, 2, "68% F 2p, 25% C 2p"], [20.8, 63.4, 2, "53% F 2p, 30% C 2p"], [20.9, 73.8, 4, "68% F 2p"], [22.1, 71.7, 2, "56% F 2p, 20% C 2p"], [24.4, 72.5, 2, "37% F 2p, 23% C 2s"], [26.8, 57.9, 2, "47% C 2s, 27% C 2p"], [38.9, 104.3, 6, "81% F 2s"], [39.5, 97.8, 2, "75% F 2s"], [40.1, 89.0, 2, "67% F 2s, 21% C 2s", "DFT's"], [284.4, 435.6, 6, "99% C 1s", "DFT's"], [675.2, 1012.8, 10, "100% F 1s", "DFT's"]], "BEB_cross_section_Å²": {"12 eV": 0.0602, "15 eV": 0.299, "20 eV": 1.44, "30 eV": 4.62, "50 eV": 8.34, "70 eV": 9.94, "100 eV": 10.7, "200 eV": 9.78, "500 eV": 6.46, "1000 eV": 4.11}, "its_peak": {"eV": 112, "Å²": 10.7}, "BEB_rate_coefficient_for_Maxwellian_electrons_m³_per_s": {"kT = 2 eV": 5.3e-17, "kT = 3 eV": 6.2e-16, "kT = 5 eV": 5.9e-15, "kT = 10 eV": 4.5e-14}, "agreement": "Its first level, at 11.14 eV, is 2% above ωB97M-V's vertical ionisation energy. Its peak is 18% above that on Hartree–Fock's levels, and its rate at kT = 3 eV is 18% above theirs."}, "in_ωB97M-V": {"dipole_moment_D": 1.6, "mean_polarisability_Å³": 6.34}, "atoms_in_ωB97X-D3(BJ)_Å": "F 0.000 0.000 0.000; C -1.175 -0.625 0.009; C -2.171 -0.225 -0.762; F -2.072 0.817 -1.589; C -3.521 -0.887 -0.796; F -3.810 -1.330 -2.028; F -4.489 -0.030 -0.442; F -3.563 -1.933 0.043; H -1.243 -1.467 0.683", "run_times": ["ωB97X-D3(BJ) relaxations of a neutral species, with its vibrations, and its single points in four functionals and with spin–orbit coupling, and its ions at that structure, its Hartree–Fock orbitals and its dipole in small fields, in PySCF (9 atoms): 377 s on 8 vCPUs (AMD EPYC).", "ωB97X-D3(BJ) single points of a neutral and its cation, with the neutral's Hartree–Fock orbitals and G0W0 levels, in PySCF (9 atoms): 47 s on 4 vCPUs (AMD EPYC)."]}